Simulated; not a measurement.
{"formula": "Ta3N5", "space_group": "Cmcm", "property": "relaxed structure and formation energy", "method": {"name": "r²SCAN", "program": "dft", "known_error": "On compounds other than oxides and halides in our tests, it missed measured formation enthalpies by 0.06 eV per atom and volumes by 1.6% on average. Its competing phases and elements may have used one too. Put on one zero, their energies agreed within 0.13 meV per atom in nine of ten, but about one magnetic run in fifty ended in another state."}, "notes": ["A learned potential took the relaxation's first steps, and DFT finished it. No distortion of lower symmetry was looked for, except any that an order of spins or orbitals brings, so the crystal may be unstable against one.", "The values with spin–orbit coupling rest on a further run, with no atom moved. All the others leave it out.", "The hull is built from a list of measured and predicted phases of these elements, in the same method. Most of those were relaxed by a learned potential and then loosely by DFT, which in a few left the potential's cell as it was.", "In our tests the cohesive energies of 22 transition metals missed by 0.4 eV per atom on average, and a compound carries its elements' errors in proportion.", "A label such as Ta1 counts that element's sites, in the structure's order.", "The formation energy is relative to bcc Ta and N₂ molecules.", "The gap in r²SCAN is typically 20 to 30% too narrow, by our tests."], "values": {"formation_energy_eV_per_atom": -1.274, "energy_above_hull_meV_per_atom": 0, "cohesive_energy_eV_per_atom": 7.25, "band_gap_eV": 1.6, "gap_is_direct": false, "least_direct_gap_eV": 1.84, "density_g_per_cm3": 9.95, "volume_Å3_per_atom": 12.78, "magnetic_order": "none", "formation_energy_with_spin_orbit_eV_per_atom": -1.268, "band_gap_with_spin_orbit_eV": 1.61, "least_direct_gap_with_spin_orbit_eV": 1.83, "dimensions_of_bonding": 3, "is_polar": false, "nearest_neighbours_Å": {"Ta–N": 1.95}, "neighbours": {"Ta1": "6 N (4 at 2.05 and 2 at 2.14 Å) and 6 Ta at 3.26 Å", "Ta2": "6 N at 1.95 to 2.26 Å and 6 Ta (1 at 3.00, 3 at 3.26 and 2 at 3.32 Å)", "N1": "4 Ta (2 at 2.05 and 2 at 2.23 Å)", "N2": "3 Ta (1 at 1.95, 1 at 2.04 and 1 at 2.05 Å)", "N3": "4 Ta (2 at 2.03, 1 at 2.14 and 1 at 2.26 Å)"}, "lowest_mixture_of_other_formulas": [{"formula": "Ta2N3", "space_group": "Pnma", "share_of_atoms": 0.938, "formation_energy_eV_per_atom": -1.235, "structure_is_from": "the Materials Project"}, {"formula": "N2", "space_group": "Pa-3", "share_of_atoms": 0.062, "formation_energy_eV_per_atom": -0.016, "structure_is_from": "the Materials Project"}], "energy_above_that_mixture_meV_per_atom": -114}, "measured": ["Measured at 16 K: a = 3.886 Å, b = 10.212 Å and c = 10.262 Å (Acta Crystallographica C 47, 2291, 1991; COD 1005006). The relaxed volume is 0.5% larger. In the measured cell, the relaxed fractional coordinates put every atom within 0.02 Å of its measured place.", "The measured enthalpy of formation is −1.101 ± 0.015 eV per atom, by oxide melt drop solution calorimetry, taken here to be of the form with space group Cmcm (McHale et al., Chemistry of Materials, 1997).", "Measured: density 9.85 g/cm³.", "Measured: formation enthalpy -849.8 kJ/mol (powder, high-temperature oxide melt drop solution calorimetry).", "Measured: volume 12.73 Å³/atom (diffraction).", "Measured: volume 12.82 Å³/atom (diffraction)."], "structure": {"cell": {"a": 3.873, "b": 10.26, "c": 10.296}, "sites": [["Ta", "4c", 0, 0.1968, 0.25], ["Ta", "8f", 0, 0.1334, 0.56], ["N", "4c", 0, 0.7631, 0.25], ["N", "8f", 0, 0.047, 0.1188], ["N", "8f", 0, 0.3079, 0.0741]], "relaxed_in": "r²SCAN", "before_relaxation": {"source": "a measured one from the Crystallography Open Database", "space_group": "Cmcm", "cell": {"a": 3.886, "b": 10.212, "c": 10.262}, "sites": [["Ta", "4c", 0, 0.1971, 0.25], ["Ta", "8f", 0, 0.1346, 0.5591], ["N", "4c", 0, 0.7632, 0.25], ["N", "8f", 0, 0.047, 0.1195], ["N", "8f", 0, 0.3086, 0.0738]]}}, "notes_on_the_results": {"notes": ["Through its 6 N, each Ta shares edges with 6 Ta, and corners with 4 Ta (Ta–N–Ta 123 to 157°).", "Learned potentials relaxed some other structures of this formula and put them higher, and DFT didn't calculate them. The nearest is in space group Pnma, and is estimated to lie about 220 meV per atom higher.", "The relaxed crystal is itself among the listed phases, one from the Materials Project, and the Materials Project or the COD lists a sample in its space group.", "No moments survive from a start with parallel spins.", "The band gap is indirect, from a point near k = (0.29, 0, 0) to the zone-boundary point k = (0, 1, 0). The least direct gap lies at a point near k = (0, 0.5, 0). Here k is in the reciprocal axes of the conventional cell."]}, "run_times": {"relaxation_and_ground_state": ["r²SCAN single point, 3 runs (16 atoms): from 6 s (30 k-points) to 12 s (180 k-points) on 4 vCPUs (Intel Xeon), summing to 26 s.", "r²SCAN relaxation (16 atoms, 48 k-points, 7 steps): 10 s on 4 vCPUs (AMD EPYC 9R45).", "r²SCAN single point with band energies, 3 runs (16 atoms, 48 k-points): from 4 s (bands at 7 k-points) to 9 s (bands at 82 k-points) on 4 vCPUs, summing to 19 s.", "r²SCAN+SOC single point with band energies (16 atoms, 30 k-points, bands at 13 k-points): 34 s on 4 vCPUs (Intel Xeon Platinum 8488C).", "Together these used 5.9 vCPU-minutes."]}}